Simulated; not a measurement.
{"formula": "Y6CuBi2", "space_group": "P-62m", "property": "plasma frequency and Fermi velocity", "method": {"name": "r²SCAN+rVV10", "program": "The DFT code and BoltzTraP2 26.3.1", "known_error": "In our tests on 28 metals, its plasma frequencies missed the measured ones by 13% in the median and were mostly too high, most of all in the magnets Fe and FeSn, at 1.7 and 2.6 times the measured."}, "notes": ["BoltzTraP2 interpolated the bands from 90 irreducible k-points. The sums over the Fermi surface are at 300 K, without spin–orbit coupling. The plasma frequency is Drude's, unscreened. All electrons are taken to have one mean free path λ, which isn't calculated. Correlations that make electrons heavier are left out.", "These are the figures of the magnetic order that is given, and can change much with that order.", "The remaining notes are on the crystal's structure and ground state.", "r²SCAN+rVV10 can give a metal moments that are too large, or that the real one lacks, and can choose the wrong order."], "values": {"plasma_frequency_eV": 2.18, "rms_fermi_velocity_1e5_m_per_s": 2.87, "resistivity_times_mean_free_path_1e-16_ohm_m2": 32.2, "lowest_plasma_frequency_eV": 1.53, "highest_plasma_frequency_eV": 3.09, "resistivity_times_mean_free_path_along_best_axis_1e-16_ohm_m2": 16.2, "resistivity_times_mean_free_path_along_worst_axis_1e-16_ohm_m2": 64.1, "spin_polarisation_of_current_percent": 69}, "structure": {"cell": {"a": 8.367, "c": 4.17}, "sites": [["Y", "3f", 0.4051, 0, 0], ["Y", "3g", 0.7621, 0, 0.5], ["Cu", "1a", 0, 0, 0], ["Bi", "2d", "1/3", "2/3", 0.5]], "relaxed_in": "r²SCAN+rVV10", "starting_structure": "a calculated one from the Alexandria database"}, "ground_state": {"method": "r²SCAN+rVV10", "program": "dft", "energy_above_hull_meV_per_atom": 0, "magnetic_order": "ferromagnetic"}, "notes_on_the_results": {"notes": ["The plasma frequency is 1.53 eV in the ab plane and 3.09 along c, with a root mean square of 2.18.", "The resistivity times λ is 64.1 × 10⁻¹⁶ Ω m² in the ab plane and 16.2 along c, with a harmonic mean of 32.2.", "The mean plasma frequency is 2.00 eV for the majority spin and 0.86 eV for the minority spin, which add in squares. In these sums the two spins have 0.41 and 0.20 states per eV and atom, with root-mean-square velocities of 3.22 and 1.98 × 10⁵ m/s. With one relaxation time, the current's spin polarisation is 69%, in favour of the majority spin."]}, "run_times": {"this_property": ["r²SCAN+rVV10 single point with band energies, 3 runs (9 atoms, 432 k-points, spin-polarised): from 37 s (bands at 90 k-points) to 2.4 min (bands at 320 k-points) on 16 vCPUs (Intel Xeon), summing to 4.0 min.", "BoltzTraP2, band interpolation and Boltzmann transport, 2 runs (9 atoms, 13 bands): 4 s (42 irreducible k-points) and 4 s (90 irreducible k-points) on 4 vCPUs (AMD EPYC).", "Together these used 65 vCPU-minutes."]}}